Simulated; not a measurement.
{"formula": "Ca2SnO4", "space_group": "Pbam", "property": "point defect", "of": {"defect": "N on O's site", "site": ["O", "4g", 0.2274, 0.0483, 0]}, "method": {"name": "HSE06 supercell at one k-point, with the atoms relaxed from where r²SCAN left them after a search in PBEsol, and corrected for its size, with r²SCAN's changes of energy in a larger supercell of 224 atoms", "program": "VASP 6.6.1, with our DFT code for the band gap and the permittivities, and pydefect 0.10.1 for the correction", "known_error": "Only two deep acceptors' levels were checked, which were 0.06 and 0.13 eV deeper than measured; those tests had no larger supercell and no relaxation in the hybrid."}, "notes": ["Only the nearest neighbours are listed, so longer bonds may be left out. An element's sites are numbered in the order in which the structure lists them.", "The remaining notes are on the crystal's structure and ground state.", "The gap in r²SCAN is typically 20 to 30% too narrow, by our tests."], "caution": "Some of these results are doubtful; see the notes after them.", "structure": {"cell": {"a": 5.743, "b": 9.717, "c": 3.266}, "sites": [["Ca", "4g", 0.0702, 0.3184, 0], ["Sn", "2b", 0, 0, 0.5], ["O", "4g", 0.2274, 0.0483, 0], ["O", "4h", 0.1357, 0.8073, 0.5]], "relaxed_in": "r²SCAN", "starting_structure": "a measured one from the Crystallography Open Database"}, "values": {"host_band_gap_eV": 4.54, "stable_charges": null, "transition_levels": [{"charges": "+3/+2", "above_valence_band_eV": 0.99, "below_conduction_band_eV": 3.55}, {"charges": "+2/0", "above_valence_band_eV": null, "below_conduction_band_eV": null}, {"charges": "0/-1", "above_valence_band_eV": 2.52, "below_conduction_band_eV": 2.01}], "capture_of_a_carrier": {"charge_before": -1, "captures": "hole", "zero_phonon_line_eV": 2.52, "relaxation_energy_eV": 1.14, "mean_phonon_energy_meV": 54, "huang_rhys_factor": 21.3, "classical_barrier_to_nonradiative_capture_eV": 0.42, "emission_peak_if_radiative_eV": 1.38, "emission_width_at_300_K_eV": 0.66}}, "ground_state": {"method": "r²SCAN", "program": "our DFT code", "energy_above_hull_meV_per_atom": 0, "magnetic_order": "none"}, "notes_on_the_results": {"notes": ["Charges from +3 to −1 were calculated, in a supercell of 84 atoms whose images lie 11.3 Å apart. There, at one mean-value k-point, away from Γ, VASP relaxed 70 defect structures with PBEsol, and then, with r²SCAN, the best at each charge that the defect held. A relaxation stops, often at its first step in the second functional, once it is predicted to gain under 4 meV more in the first or 8 meV in the second, and that gain is counted. One that runs out of steps may have up to 50 meV left. The size correction (after Kumagai and Oba) uses a static permittivity of 10.6 to 12.8 by axis. Each of two sites of O had its own search through the charges. The numbers here are for the site O1, on which the defect costs least in r²SCAN, to within 0.05 eV, at a charge of 0.", "VASP then relaxed the perfect cell and five of the defect's structures in HSE06, on the same lattice. The perfect cell's atoms moved by up to 0.01 Å, which gained 0.03 eV, and the defect's structures were given the same moves beforehand. The valence-band top is the perfect cell's highest level, moved by r²SCAN's step from its k-point to the true top. The gap of 4.54 eV is HSE06's by our DFT code on r²SCAN's structure, plus the 0.04 eV by which relaxing widened it at the cell's k-point. These values leave out spin–orbit coupling, which hardly changes the ground state's gap.", "The study in r²SCAN has these doubts. The closed shell at a charge of +1 came out unstable beside a stable open one, from whose structure it wasn't started. So a lower form or spin of it may have been missed, and its energy and levels aren't settled. The hybrid started only from its structures, so a level beside a charge of +1 isn't settled here either.", "With r²SCAN, VASP also relaxed the states that are stable or nearly so in a larger supercell, of 224 atoms whose images lie 15.0 Å apart, and corrected them likewise. That changed their energies by −0.06 eV at +3, +0.13 eV at +2, +0.09 eV at +1, 0.00 eV at 0 and 0.00 eV at −1. HSE06 wasn't run in that cell, and its energies at those charges are given the same changes. A still larger cell might move a level by up to as much again, either way.", "As the Fermi level rises through the gap, the defect's charge seems to go from +3 to +2, then 0, then −1. (+3/+2) lies 0.99 eV above the valence-band top and 3.55 eV below the conduction-band bottom. (+2/0) isn't settled, and came out 1.69 eV above the valence-band top and 2.85 eV below the conduction-band bottom. It takes more than one electron at once (negative U), and there the charge +1 lies 0.65 eV higher. (0/−1) lies 2.52 eV above the valence-band top and 2.01 eV below the conduction-band bottom.", "Counting from the valence-band top, the study from r²SCAN's energies, in HSE06's gap of 4.50 eV on r²SCAN's structure, has (+3/+2) at 0.86 eV; (+2/0) at 1.46 eV; (0/−1) at 2.53 eV. Not all of that study's levels are settled.", "At a charge of −1, it has 2 Sn at 2.08 Å and 3 Ca at 2.32 to 2.68 Å, where O had 2 Sn at 2.14 Å and 3 Ca at 2.36 to 2.78 Å. At a charge of 0, with one unpaired electron and 80% of the atoms' spin on one N, it has 2 Sn at 2.17 Å and 3 Ca at 2.43 to 2.88 Å, where O had 2 Sn at 2.14 Å and 3 Ca at 2.36 to 2.78 Å. At a charge of +2, with one unpaired electron and 87% of the atoms' spin on one N and one O, it has 1 O at 1.35 Å, 2 Sn at 2.20 Å and 1 Ca at 2.84 Å, where O had 2 Sn at 2.14 Å and 3 Ca at 2.36 to 2.78 Å (of which 2 Ca are now 2.73 to 2.79 Å away), and one O atom has moved 1.9 Å towards the defect's site. At a charge of +3, it has 2 O at 1.46 to 1.52 Å, 1 Sn at 2.21 Å and 1 Ca at 2.51 Å, where O had 2 Sn at 2.14 Å and 3 Ca at 2.36 to 2.78 Å (of which 2 Ca are now 3.16 to 3.34 Å away and 1 Sn is now 4.16 Å away), and lies 1.8 Å off the site.", "The defect's own relaxation in HSE06 gained 0.03 eV at +3, 0.03 eV at +2, 0.02 eV at +1, 0.00 eV at 0 and 0.00 eV at −1.", "At a charge of −1 the defect can capture a hole from the valence-band top, which frees 2.52 eV. The atoms then move, by 2.3 amu^½ Å in mass-weighted distance, and give 1.14 eV to phonons, so the emission peaks at 1.38 eV. Of that relaxation, 0.37 eV is the correction for the cell's size, mostly for the ions' polarisation beyond it. The motion and its forces are only those within the cell. By the forces that set off that motion, the phonons' mean energy is 54 meV, and so the Huang–Rhys factor is 21. That makes the band 0.58 eV wide at half its height in the cold, and 0.66 eV at 300 K. The two states' parabolas cross 0.42 eV up, which is the classical barrier to capture without light. Any error in HSE06's gap passes into these energies. Stiff modes rule the phonons' mean energy, so the Huang–Rhys factor is a lower bound. In our one test, HSE06 put the emission of C in GaN 0.6 eV too low.", "The levels on the other site are only for information, and are from r²SCAN's energies in the first supercell, counted from HSE06's valence-band top. On O2 it costs 0.53 eV more in mid-gap, and has (+3/0) at 1.36 eV; (0/−1) at 2.57 eV.", "HSE06 often makes so wide a gap too narrow, by a few tenths of an eV or, in the widest, by over 2 eV, so levels may lie further from one edge or both than is given, and one just inside the true gap may be missed."]}, "run_times": {"this_property": ["Our DFT code, r²SCAN single point (14 atoms, 60 k-points): 6 s on 4 vCPUs (Intel Xeon 6975P-C).", "Our DFT code, HSE06 single point with band energies (14 atoms, 30 k-points, bands at 7 k-points): 50 s on 16 vCPUs (AMD EPYC).", "Our DFT code, r²SCAN single point with band energies (14 atoms, 135 k-points, bands at 4 k-points): 12 s on 4 vCPUs (AMD EPYC).", "Our DFT code, r²SCAN DFPT Γ-point phonons, permittivity and Born charges with their ground state (14 atoms, 60 k-points, further k-points of its own for the field's response): 73 s on 4 vCPUs (Intel Xeon).", "pydefect, finite-size charge corrections, 79 runs: 2 to 3 s each on 4 vCPUs, summing to 3.0 min.", "Its runs, timed or not, include those on the perfect crystal, and the semilocal search for the defect's structures."]}}